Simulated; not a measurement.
{"formula": "SrPuRuO6", "space_group": "P-31c", "property": "Bader charges", "method": {"name": "r²SCAN+U (U = 1 eV on Pu), with Bader's analysis of the density", "program": "our DFT code", "known_error": "In our tests on over 100 crystals, our DFT code's and VASP's mean charges of an element differed by 0.01 e in the median, and by about 0.3 e at most, in perchlorates, where our DFT code's match a calculation with all the electrons."}, "notes": ["A Bader charge is not an oxidation state: in a salt it's usually smaller, and in an alloy it also counts how the atoms share the space.", "Our own script averages the atoms' charges, and gives any maximum of the density on a bond between two like atoms of a non-metal or metalloid to those atoms.", "The values leave out spin–orbit coupling.", "The remaining notes are on the crystal's structure and ground state.", "r²SCAN+U can choose the wrong magnetic order, or give one to a crystal that really has none."], "caution": "The crystal's structure or ground state is in some doubt; see the notes after the results.", "values": {"mean_charges_e": {"Sr": 1.7, "Pu": 2.59, "Ru": 2.11, "O": -1.07}, "mean_basin_volumes_Å3": {"Sr": 17.8, "Pu": 15.2, "Ru": 10.0, "O": 15.4}}, "structure": {"cell": {"a": 5.447, "c": 10.554}, "sites": [["Sr", "2b", 0, 0, 0], ["Pu", "2c", "1/3", "2/3", 0.25], ["Ru", "2d", "2/3", "1/3", 0.25], ["O", "12i", 0.0248, 0.3801, 0.6468]], "relaxed_in": "r²SCAN+U (U = 1 eV on Pu)", "starting_structure": "a calculated one from the Alexandria database"}, "ground_state": {"method": "r²SCAN+U", "program": "our DFT code", "energy_above_hull_meV_per_atom": 72, "magnetic_order": "antiferromagnetic"}, "notes_on_the_results": {"notes": ["The remaining notes are on the crystal's structure and ground state.", "The ground state's moments on plutonium are the spins alone, without the orbital moments that spin–orbit coupling brings. The real moments on plutonium, and their order, may be quite different, or they may vanish.", "In its magnetic order, a distortion strains the crystal by up to 0.2% and shifts atoms by up to 0.02 Å, which is averaged out in the structure that is given.", "The crystal has moments on Ru, which has no U, and in our tests on such compounds the gap in r²SCAN+U was typically a third of HSE06's.", "The ground state leaves out spin–orbit coupling, which is strong on Ru, and can change or remove the moments, and with them the order and any gap.", "A further run with spin–orbit coupling ended with markedly other moments than the ground state's, which may or may not be the coupling's doing."]}, "run_times": {"this_property": ["Our DFT code, r²SCAN+U single point with Bader charges (36 atoms, 96 k-points, spin-polarised): 1.8 min on 16 vCPUs (Intel Xeon)."]}}